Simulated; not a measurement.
{"formula": "Er2S3", "space_group": "Pnma", "property": "electric field gradients and quadrupole couplings", "method": {"name": "r²SCAN", "program": "our DFT code", "known_error": "In our tests on 74 crystals, 83 quadrupole couplings of various elements lay typically 10% from the measured ones, and within 25% four times in five, though small ones can be far off."}, "notes": ["The gradients are for atoms at rest. Vzz is the tensor's principal value of largest size. A coupling is the size of eQVzz/h, for the isotope's tabulated quadrupole moment Q (Stone, IAEA, INDC(NDS)-0833, 2021). A site's number counts its element's sites in the structure's order.", "Any hyperfine field from the 4f moments of Er is left out.", "The remaining notes are on the crystal's structure and ground state.", "A real form can lie above another if it is made at high pressure or temperature. DFT can also misrank two forms, as r²SCAN puts rutile above anatase, and hcp Co above bcc.", "Er is calculated as trivalent, with its 4f electrons held in the core, so their moment and levels are left out. Its PAW file is pslibrary's, regenerated with an added f projector that was set by agreement with VASP."], "caution": "The crystal's structure or ground state is in some doubt; see the notes after the results.", "values": {"sites": {"Er1": {"Vzz_1e21_V_per_m2": null}, "Er2": {"Vzz_1e21_V_per_m2": null}, "S1": {"Vzz_1e21_V_per_m2": -3.07, "asymmetry": 0.39, "Vzz_axis": "towards a neighbouring Er", "isotope": "33S", "quadrupole_coupling_size_MHz": 5.15, "highest_NQR_line_MHz": 2.64}, "S2": {"Vzz_1e21_V_per_m2": 1.86, "asymmetry": 0.26, "Vzz_axis": "at 55° to its shortest bond (to Er)", "isotope": "33S", "quadrupole_coupling_size_MHz": 3.12, "highest_NQR_line_MHz": 1.58}, "S3": {"Vzz_1e21_V_per_m2": -2.52, "asymmetry": 0.15, "Vzz_axis": "towards a neighbouring Er", "isotope": "33S", "quadrupole_coupling_size_MHz": 4.23, "highest_NQR_line_MHz": 2.12}}}, "structure": {"cell": {"a": 10.512, "b": 3.818, "c": 10.408}, "sites": [["Er", "4c", 0.0105, 0.25, 0.1868], ["Er", "4c", 0.1917, 0.25, 0.5039], ["S", "4c", 0.1187, 0.25, 0.9443], ["S", "4c", 0.2733, 0.25, 0.1944], ["S", "4c", 0.4538, 0.25, 0.8729]], "relaxed_in": "r²SCAN", "starting_structure": "a calculated one from the Materials Project"}, "ground_state": {"method": "r²SCAN", "program": "our DFT code", "energy_above_hull_meV_per_atom": 21, "magnetic_order_without_4f_moments": "none"}, "notes_on_the_results": {"notes": ["In 10²¹ V/m², Vzz comes out as +6.23 (asymmetry 0.44) at Er1 and −6.68 (asymmetry 0.02) at Er2. That isn't given as a value, since the 4f electrons are frozen as a round shell, which leaves out their own gradient.", "By Löwdin's projections, S1's p orbital along the axis of Vzz holds 1.62 electrons, and the two across it 1.56 each on average; S2's p orbital along the axis of Vzz holds 1.57 electrons, and the two across it 1.60 each on average; S3's p orbital along the axis of Vzz holds 1.63 electrons, and the two across it 1.57 each on average. These counts move charge from anions to cations, so they compare only between sites with like neighbours, and to about 0.03 electron. In our tests an imbalance of under 0.2 electron followed the gradient poorly.", "The remaining notes are on the crystal's structure and ground state.", "The crystal lies 21 meV per atom above another structure of this formula, one built by analogy with a form of Tm₂S₃, in space group Ia-3.", "At its size, the gap in r²SCAN is typically 20 to 40% too narrow, by our tests, and can be under half the real one."]}, "run_times": {"this_property": ["Our DFT code, r²SCAN single point with electric field gradients (20 atoms, 90 k-points): 21 s on 4 vCPUs (AMD EPYC).", "Our DFT code, r²SCAN single point (20 atoms, 90 k-points): 34 s on 4 vCPUs (AMD EPYC).", "Together these used 3.7 vCPU-minutes."]}}